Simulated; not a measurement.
{"formula": "Tm2Si2O7", "space_group": "P-1", "property": "relaxed structure and formation energy", "method": {"name": "r²SCAN", "program": "our DFT code", "known_error": "On compounds of trivalent lanthanides with 4f in the core in our tests, it missed measured volumes by 1.5% and five formation enthalpies by 0.1 eV per atom on average. Its competing phases and elements may have used any of our builds. Put on one zero, their energies agreed within 0.13 meV per atom in nine of ten, but about one magnetic run in fifty ended in another state."}, "notes": ["The hull is built from a list of measured and predicted phases of these elements, in the same method. Most of those were relaxed by a learned potential and then loosely by DFT, which in a few left the potential's cell as it was.", "A label such as Tm1 counts that element's sites, in the structure's order.", "A real form can lie above another if it is made at high pressure or temperature. DFT can also misrank two forms, as r²SCAN puts rutile above anatase, and hcp Co above bcc.", "Tm is calculated as trivalent, with its 4f electrons held in the core, so their moment and levels are left out. Its PAW file is pslibrary's, regenerated with an added f projector that was set by agreement with VASP.", "Holding 4f in the core leaves false steps in formation energy from one lanthanide to the next. In our tests against measurement, and relative to La₂O₃, the sesquioxides in plain r²SCAN are bound too weakly by 0.4 eV for each Pr, 0.25 for Nd and 0.1 for Sm, and too strongly by up to 0.1 for Tb to Er and 0.2 for Tm. Gd's and Lu's, with 4f in the valence, are 0.15 and 0.2 too weak on that scale. The steps are smaller in alloys. The energy above the hull mostly cancels these steps. A frozen 4f shell overstates the lanthanides' contraction. In our r²SCAN tests against measured cells, insulators' volumes were typically 2% too large with Pr or Nd and 1 to 2% too small with Dy to Tm, against 0.5% too large with Y, La or Lu. Tm's empty 4f level may really lie below the conduction band, and narrow the gap.", "The gap in r²SCAN is usually too narrow, unless a real 4f level lies inside it."], "structure": {"cell": {"a": 6.525, "b": 6.55, "c": 11.901, "alpha": 94.32, "beta": 91.5, "gamma": 92.24}, "sites": [["Tm", "2i", 0.0481, 0.327, 0.114], ["Tm", "2i", 0.1168, 0.0901, 0.3558], ["Tm", "2i", 0.3225, 0.827, 0.1113], ["Tm", "2i", 0.3705, 0.2113, 0.6344], ["Si", "2i", 0.1417, 0.6247, 0.377], ["Si", "2i", 0.1576, 0.1484, 0.8856], ["Si", "2i", 0.3785, 0.7217, 0.5941], ["Si", "2i", 0.4878, 0.6637, 0.8255], ["O", "2i", -0.0015, 0.6651, 0.0818], ["O", "2i", 0.0017, 0.9839, 0.8145], ["O", "2i", 0.0408, 0.2272, 0.5812], ["O", "2i", 0.0722, 0.4123, 0.3075], ["O", "2i", 0.2259, 0.9012, 0.6239], ["O", "2i", 0.2297, 0.0827, 0.0074], ["O", "2i", 0.2834, 0.5715, 0.4873], ["O", "2i", 0.2882, 0.7837, 0.3105], ["O", "2i", 0.2984, 0.705, 0.9068], ["O", "2i", 0.3539, 0.2095, 0.8154], ["O", "2i", 0.3509, 0.4884, 0.1238], ["O", "2i", 0.3848, 0.1362, 0.2139], ["O", "2i", 0.402, 0.5604, 0.6938], ["O", "2i", 0.4116, 0.1725, 0.4485]], "relaxed_in": "r²SCAN", "before_relaxation": {"source": "a measured one from the Crystallography Open Database", "space_group": "P-1", "cell": {"a": 6.559, "b": 6.59, "c": 11.953, "alpha": 94.36, "beta": 91.1, "gamma": 92}, "sites": [["Tm", "2i", 0.0474, 0.3299, 0.1154], ["Tm", "2i", 0.1157, 0.0921, 0.3578], ["Tm", "2i", 0.329, 0.827, 0.1085], ["Tm", "2i", 0.3709, 0.216, 0.6333], ["Si", "2i", 0.1431, 0.6266, 0.3797], ["Si", "2i", 0.1563, 0.1478, 0.885], ["Si", "2i", 0.3788, 0.7238, 0.5948], ["Si", "2i", 0.4873, 0.6641, 0.8254], ["O", "2i", 0.0007, 0.6683, 0.0809], ["O", "2i", 0.0045, 0.9809, 0.8141], ["O", "2i", 0.04, 0.226, 0.5754], ["O", "2i", 0.0723, 0.4169, 0.3111], ["O", "2i", 0.226, 0.9025, 0.6233], ["O", "2i", 0.235, 0.0839, 0.0049], ["O", "2i", 0.2863, 0.5731, 0.488], ["O", "2i", 0.2866, 0.7843, 0.3132], ["O", "2i", 0.2994, 0.7037, 0.9069], ["O", "2i", 0.3493, 0.213, 0.8137], ["O", "2i", 0.352, 0.4895, 0.1249], ["O", "2i", 0.3861, 0.1356, 0.2121], ["O", "2i", 0.4027, 0.5651, 0.6947], ["O", "2i", 0.4129, 0.1736, 0.4481]]}}, "values": {"formation_energy_eV_per_atom": -3.54, "energy_above_hull_meV_per_atom": 22, "band_gap_eV": 5.43, "gap_is_direct": false, "least_direct_gap_eV": 5.58, "density_g_per_cm3": 6.63, "volume_Å3_per_atom": 11.51, "magnetic_order_without_4f_moments": "none", "dimensions_of_bonding": 3, "is_polar": false, "nearest_neighbours_Å": {"Si–O": 1.6, "Tm–O": 2.16}, "neighbours": {"Tm1": "7 O at 2.20 to 2.35 Å [1 more O at 2.85 Å]", "Tm2": "8 O (7 at 2.16 to 2.49 and 1 at 2.83 Å)", "Tm3": "8 O at 2.25 to 2.63 Å [1 more O at 3.33 Å]", "Tm4": "6 O at 2.16 to 2.34 Å [3 more O at 3.05 to 3.10 Å]", "Si1, Si2, Si3 and Si4": "4 O at 1.60 to 1.73 Å [SiO₄ tetrahedron, angles 98 to 117°]", "O1 and O8": "1 Si at 1.65 Å and 3 Tm at 2.30 to 2.42 Å", "O2 and O3": "1 Si at 1.63 Å and 3 Tm (2 at 2.16 to 2.46 and 1 at 2.63 to 2.83 Å)", "O4, O5, O6, O9, O10, O11 and O12": "1 Si at 1.60 to 1.63 Å and 2 Tm at 2.16 to 2.50 Å", "O7": "2 Si at 1.64 and 1.65 Å (130° apart)", "O13": "2 Si at 1.66 and 1.73 Å (117° apart) and 1 Tm at 2.34 Å", "O14": "1 Si at 1.62 Å and 2 Tm at 2.22 and 2.23 Å"}, "shortest_distances_of_other_pairs_Å": {"Si–Si": 2.88, "Tm–Si": 2.99, "Tm–Tm": 3.4}, "lowest_mixture_of_other_formulas": [{"formula": "Tm2SiO5", "space_group": "C2/c", "share_of_atoms": 0.727, "formation_energy_eV_per_atom": -3.729, "structure_is_by_analogy": true}, {"formula": "SiO2", "space_group": "P3_221", "share_of_atoms": 0.273, "formation_energy_eV_per_atom": -3.021, "structure_is_from": "the Materials Project"}], "energy_above_that_mixture_meV_per_atom": -5}, "measured": ["Measured at an unlisted temperature: a = 6.559 Å, b = 6.590 Å, c = 11.953 Å, α = 94.36°, β = 91.10° and γ = 92.00° (Zeitschrift für Naturforschung B 58, 925, 2003; COD 7222534). The relaxed volume is 1.6% smaller. In the measured cell, the relaxed fractional coordinates put every atom within 0.07 Å of its measured place.", "Measured on Tm2Si2O7 (type C (monoclinic), C2/m): density 5.82 g/cm³ (powder, 293 K, pycnometer).", "Measured: volume 11.70 Å³/atom (diffraction)."], "notes_on_the_results": {"notes": ["DFT reaches this structure both by itself and after a learned potential has taken the relaxation's first steps. No distortion of lower symmetry was looked for, except any that an order of spins or orbitals brings, so the crystal may be unstable against one.", "Its formula gives only the ratio of its atoms. Judged by their distances, some form Si3O10 and SiO4 groups.", "Through its 6 to 8 O, each Tm shares a face with 0 to 1 Tm, edges with 3 to 5 Tm and 0 to 1 Si, and corners with 0 to 1 Tm and 5 to 7 Si. Through its 4 O, each Si shares edges with 0 to 2 Tm, and corners with 5 to 7 Tm and 0 to 2 Si (Si–O–Si 117 to 130°).", "The formation energy is relative to hcp Tm (taken without spin, though weak 5d moments would lower that metal by about 25 meV per atom in r²SCAN with 4f frozen), diamond Si and O₂ molecules.", "The crystal lies 22 meV per atom above another structure of this formula, a measured one (COD 2239660) in space group C2/m. That structure has a formation energy of −3.562 eV per atom and 12.6 Å³ per atom, and is listed with 11 atoms in its primitive cell. On its own mesh of k-points, that structure's gap is 5.5 eV in r²SCAN.", "The relaxed crystal is itself among the listed phases, one from the Materials Project, and the Materials Project or the COD lists a sample in its space group.", "No moments survive from a start with parallel spins.", "The band gap is indirect, from the zone-boundary point k = (0, 0.5, −0.5) to Γ. The least direct gap lies at Γ. Here k is in the reciprocal axes of the conventional cell."]}, "run_times": {"relaxation_and_ground_state": ["The learned potential PET-OMat, first guess at the structure, which DFT may not use (44 atoms): 10 s on 4 vCPUs (Intel Xeon).", "Our DFT code, r²SCAN single point, 3 runs (44 atoms): from 12 s (18 k-points, spin-polarised) to 52 s (90 k-points) on 16 vCPUs, summing to 77 s.", "Our DFT code, r²SCAN relaxation, 2 runs (44 atoms): 12 s (12 k-points, 6 steps) and 27 s (18 k-points, 7 steps) on 16 vCPUs.", "Our DFT code, r²SCAN single point with band energies, 2 runs (44 atoms, 18 k-points): 26 s (bands at 29 k-points) and 36 s (bands at 107 k-points) on 16 vCPUs (Intel Xeon).", "Together these used 48 vCPU-minutes."]}}